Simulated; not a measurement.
{"material": "amorphous Sc₀.₈Nb₀.₂O₁.₇ on 4H-SiC", "family": "amorphous insulators on GaN and silicon carbide", "design": {"channel": "4H-SiC", "host": "Sc", "guest": "Nb", "share": 0.2, "nitrogen": 0}, "what": "one periodic stack of amorphous Sc₀.₈Nb₀.₂O₁.₇ and 4H-SiC(0001), with two interfaces", "formula": "Nb7Sc29C120H24O73Si120", "method": "Quenched from the melt with the learned potential PET-MAD, and partly relaxed in r²SCAN with the channel's inner planes held. The barriers use this stack's line-up, HSE06 edges for the channel, and dielectric-dependent PBE0 edges for the vibrating glass. The channel is two mirrored halves, whose backs are capped with hydrogen and face each other across a gap.", "check_against_measurements": {"summary": "Barriers for holes were compared with 18 photoemission values from three groups, mostly of simple oxides on GaN. A change of insulator within one group's values was 0.63 eV off, against 1.03 eV for predicting no change, but among the metal oxides alone it was hardly better than predicting no change. Barriers for electrons failed the same check (1.6 eV off, no better than no change), and oxynitrides, the interface's own dipole and the other properties are unchecked.", "properties": {"barrier for holes": {"bar": "missed, with an error in a change of 0.63 eV, where 0.5 was allowed and predicting no change gives 1.03", "least_change_taken_as_resolved": "0.65 eV"}}, "failed": {"barrier for electrons": "an error in a change of 1.63 eV, against a bar of 0.50 and 1.60 for predicting no change"}}, "known_limit": "Against 12 measured cases on GaN and SiC, ten of this method's conduction edges were within about 0.8 eV, as often high as low. MgO's was about 3 eV too low, and that of an oxide of Al and Ti 1.5 eV too high. So a change in the barrier for electrons between insulators was no better than predicting none.", "caveats": ["By our own rule, a cell is partly crystallised if its cations' strongest Bragg peak is over half a perfect crystal's. Glassy ones have 0.15 to 0.4 of it, and some lie between.", "The hybrid's gaps of these glasses can miss those of real films by about 2 eV either way. Silica's is 9.9 eV against a measured 8.9 (Afanas'ev and Stesmans, 2000), and MgO's barriers on GaN are 2.3 eV for holes and 0.1 for electrons, against a measured 1.2 and 2.8 (Supardan and colleagues, 2019)."], "quench_ps": 13.8, "partly_crystallised": false, "strongest_bragg_peak_of_the_cations": 0.228, "barriers_ev": {"electrons": -0.032, "holes": 2.467}, "r2scan_gap_at_one_k_point_ev": 2.046, "largest_force_left_ev_angstrom": 0.081, "structure_from_learned_potential": {"lattice_angstrom": [[9.228, 5.328, 0.0], [-9.228, 5.328, 0.0], [0.0, 0.0, 43.629]], "sites_fractional": [["Si", 0.0026, 0.5016, 0.6295], ["Si", 0.1714, 0.8391, 0.6283], ["Si", 0.005, 0.0046, 0.6282], ["Si", 0.1702, 0.3366, 0.6278], ["Si", 0.3368, 0.6757, 0.6279], ["Si", 0.3387, 0.1719, 0.6276], ["Si", 0.5027, 0.5039, 0.6287], ["Si", 0.67, 0.8342, 0.6282], ["Si", 0.5055, 0.01, 0.6281], ["Si", 0.6722, 0.3407, 0.6286], ["Si", 0.8397, 0.6693, 0.6291], ["Si", 0.8373, 0.1699, 0.6292], ["C", 0.1679, 0.6701, 0.6144], ["C", 0.3366, 0.0039, 0.6134], ["C", 0.1707, 0.1703, 0.6135], ["C", 0.3358, 0.5062, 0.6142], ["C", 0.5046, 0.8402, 0.614], ["C", 0.5042, 0.3378, 0.6137], ["C", 0.6716, 0.6688, 0.6141], ["C", 0.8365, 0.0024, 0.6142], ["C", 0.6719, 0.173, 0.6142], ["C", 0.8385, 0.5035, 0.6139], ["C", 0.0041, 0.8372, 0.6141], ["C", 0.003, 0.3361, 0.6142], ["Si", 0.1664, 0.6669, 0.5708], ["Si", 0.3336, 0.0005, 0.5704], ["Si", 0.1672, 0.1671, 0.5704], ["Si", 0.3337, 0.5013, 0.5707], ["Si", 0.5008, 0.8345, 0.5706], ["Si", 0.5008, 0.3343, 0.5706], ["Si", 0.6676, 0.6668, 0.5708], ["Si", 0.8338, 0.0004, 0.5708], ["Si", 0.6677, 0.1678, 0.5708], ["Si", 0.8341, 0.5004, 0.5707], ["Si", 0.0006, 0.834, 0.5707], ["Si", 0.0001, 0.3338, 0.5708], ["C", 0.1667, 0.5, 0.5561], ["C", 0.3333, 0.8333, 0.5561], ["C", 0.1667, 1.0, 0.5561], ["C", 0.3333, 0.3333, 0.5561], ["C", 0.5, 0.6667, 0.5561], ["C", 0.5, 0.1667, 0.5561], ["C", 0.6667, 0.5, 0.5561], ["C", 0.8333, 0.8333, 0.5561], ["C", 0.6667, 1.0, 0.5561], ["C", 0.8333, 0.3333, 0.5561], ["C", 0.0, 0.6667, 0.5561], ["C", 0.0, 0.1667, 0.5561], ["Si", 0.1667, 0.5, 0.5127], ["Si", 0.3333, 0.8333, 0.5127], ["Si", 0.1667, 1.0, 0.5127], ["Si", 0.3333, 0.3333, 0.5127], ["Si", 0.5, 0.6667, 0.5127], ["Si", 0.5, 0.1667, 0.5127], ["Si", 0.6667, 0.5, 0.5127], ["Si", 0.8333, 0.8333, 0.5127], ["Si", 0.6667, 1.0, 0.5127], ["Si", 0.8333, 0.3333, 0.5127], ["Si", 0.0, 0.6667, 0.5127], ["Si", 0.0, 0.1667, 0.5127], ["C", 0.1667, 0.6667, 0.4982], ["C", 0.3333, 0.0, 0.4982], ["C", 0.1667, 0.1667, 0.4982], ["C", 0.3333, 0.5, 0.4982], ["C", 0.5, 0.8333, 0.4982], ["C", 0.5, 0.3333, 0.4982], ["C", 0.6667, 0.6667, 0.4982], ["C", 0.8333, 0.0, 0.4982], ["C", 0.6667, 0.1667, 0.4982], ["C", 0.8333, 0.5, 0.4982], ["C", 0.0, 0.8333, 0.4982], ["C", 0.0, 0.3333, 0.4982], ["Si", 0.1667, 0.6667, 0.455], ["Si", 0.3333, 0.0, 0.455], ["Si", 0.1667, 0.1667, 0.455], ["Si", 0.3333, 0.5, 0.455], ["Si", 0.5, 0.8333, 0.455], ["Si", 0.5, 0.3333, 0.455], ["Si", 0.6667, 0.6667, 0.455], ["Si", 0.8333, 0.0, 0.455], ["Si", 0.6667, 0.1667, 0.455], ["Si", 0.8333, 0.5, 0.455], ["Si", 0.0, 0.8333, 0.455], ["Si", 0.0, 0.3333, 0.455], ["C", 1.0, 0.5, 0.4407], ["C", 0.1667, 0.8333, 0.4407], ["C", 0.0, 0.0, 0.4407], ["C", 0.1667, 0.3333, 0.4407], ["C", 0.3333, 0.6667, 0.4407], ["C", 0.3333, 0.1667, 0.4407], ["C", 0.5, 0.5, 0.4407], ["C", 0.6667, 0.8333, 0.4407], ["C", 0.5, 1.0, 0.4407], ["C", 0.6667, 0.3333, 0.4407], ["C", 0.8333, 0.6667, 0.4407], ["C", 0.8333, 0.1667, 0.4407], ["Si", 1.0, 0.5, 0.3973], ["Si", 0.1667, 0.8333, 0.3973], ["Si", 0.0, 0.0, 0.3973], ["Si", 0.1667, 0.3333, 0.3973], ["Si", 0.3333, 0.6667, 0.3973], ["Si", 0.3333, 0.1667, 0.3973], ["Si", 0.5, 0.5, 0.3973], ["Si", 0.6667, 0.8333, 0.3973], ["Si", 0.5, 1.0, 0.3973], ["Si", 0.6667, 0.3333, 0.3973], ["Si", 0.8333, 0.6667, 0.3973], ["Si", 0.8333, 0.1667, 0.3973], ["C", 0.1667, 0.6667, 0.3828], ["C", 0.3333, 0.0, 0.3828], ["C", 0.1667, 0.1667, 0.3828], ["C", 0.3333, 0.5, 0.3828], ["C", 0.5, 0.8333, 0.3828], ["C", 0.5, 0.3333, 0.3828], ["C", 0.6667, 0.6667, 0.3828], ["C", 0.8333, 0.0, 0.3828], ["C", 0.6667, 0.1667, 0.3828], ["C", 0.8333, 0.5, 0.3828], ["C", 0.0, 0.8333, 0.3828], ["C", 0.0, 0.3333, 0.3828], ["H", 0.1667, 0.6667, 0.3583], ["H", 0.3333, 0.0, 0.3583], ["H", 0.1667, 0.1667, 0.3583], ["H", 0.3333, 0.5, 0.3583], ["H", 0.5, 0.8333, 0.3583], ["H", 0.5, 0.3333, 0.3583], ["H", 0.6667, 0.6667, 0.3583], ["H", 0.8333, 0.0, 0.3583], ["H", 0.6667, 0.1667, 0.3583], ["H", 0.8333, 0.5, 0.3583], ["H", 0.0, 0.8333, 0.3583], ["H", 0.0, 0.3333, 0.3583], ["Si", 0.0004, 0.502, 0.9995], ["Si", 0.167, 0.8319, 0.9995], ["Si", 0.0002, 0.0007, 0.9996], ["Si", 0.1666, 0.333, 0.9999], ["Si", 0.333, 0.6658, 0.9999], ["Si", 0.3325, 0.1655, 0.9999], ["Si", 0.4988, 0.4995, 0.9998], ["Si", 0.6672, 0.8352, 0.001], ["Si", 0.4985, 0.9984, 1.0], ["Si", 0.6681, 0.3363, 0.9998], ["Si", 0.833, 0.667, 0.9994], ["Si", 0.8359, 0.1717, 0.9989], ["C", 0.167, 0.6671, 0.0144], ["C", 0.333, 0.9998, 0.0143], ["C", 0.1671, 0.1664, 0.0143], ["C", 0.333, 0.499, 0.0141], ["C", 0.5002, 0.8336, 0.0146], ["C", 0.4997, 0.3328, 0.0139], ["C", 0.6656, 0.667, 0.0141], ["C", 0.8347, 0.0033, 0.0137], ["C", 0.667, 0.1675, 0.0132], ["C", 0.8331, 0.5008, 0.0145], ["C", 0.0004, 0.8339, 0.0136], ["C", 0.0014, 0.3351, 0.0142], ["Si", 0.1665, 0.6667, 0.0575], ["Si", 0.3332, 0.0, 0.0576], ["Si", 0.1668, 0.1665, 0.0576], ["Si", 0.3332, 0.4998, 0.0576], ["Si", 0.4999, 0.8334, 0.0578], ["Si", 0.5, 0.3332, 0.0576], ["Si", 0.6663, 0.6665, 0.0576], ["Si", 0.8338, 0.0009, 0.0575], ["Si", 0.6669, 0.167, 0.0573], ["Si", 0.8333, 0.5002, 0.0576], ["Si", 0.0002, 0.8333, 0.0573], ["Si", 0.0003, 0.3336, 0.0575], ["C", 0.1667, 0.5, 0.072], ["C", 0.3333, 0.8333, 0.072], ["C", 0.1667, 1.0, 0.072], ["C", 0.3333, 0.3333, 0.072], ["C", 0.5, 0.6667, 0.072], ["C", 0.5, 0.1667, 0.072], ["C", 0.6667, 0.5, 0.072], ["C", 0.8333, 0.8333, 0.072], ["C", 0.6667, 1.0, 0.072], ["C", 0.8333, 0.3333, 0.072], ["C", 0.0, 0.6667, 0.072], ["C", 0.0, 0.1667, 0.072], ["Si", 0.1667, 0.5, 0.1154], ["Si", 0.3333, 0.8333, 0.1154], ["Si", 0.1667, 1.0, 0.1154], ["Si", 0.3333, 0.3333, 0.1154], ["Si", 0.5, 0.6667, 0.1154], ["Si", 0.5, 0.1667, 0.1154], ["Si", 0.6667, 0.5, 0.1154], ["Si", 0.8333, 0.8333, 0.1154], ["Si", 0.6667, 1.0, 0.1154], ["Si", 0.8333, 0.3333, 0.1154], ["Si", 0.0, 0.6667, 0.1154], ["Si", 0.0, 0.1667, 0.1154], ["C", 0.1667, 0.6667, 0.1299], ["C", 0.3333, 0.0, 0.1299], ["C", 0.1667, 0.1667, 0.1299], ["C", 0.3333, 0.5, 0.1299], ["C", 0.5, 0.8333, 0.1299], ["C", 0.5, 0.3333, 0.1299], ["C", 0.6667, 0.6667, 0.1299], ["C", 0.8333, 0.0, 0.1299], ["C", 0.6667, 0.1667, 0.1299], ["C", 0.8333, 0.5, 0.1299], ["C", 0.0, 0.8333, 0.1299], ["C", 0.0, 0.3333, 0.1299], ["Si", 0.1667, 0.6667, 0.1731], ["Si", 0.3333, 0.0, 0.1731], ["Si", 0.1667, 0.1667, 0.1731], ["Si", 0.3333, 0.5, 0.1731], ["Si", 0.5, 0.8333, 0.1731], ["Si", 0.5, 0.3333, 0.1731], ["Si", 0.6667, 0.6667, 0.1731], ["Si", 0.8333, 0.0, 0.1731], ["Si", 0.6667, 0.1667, 0.1731], ["Si", 0.8333, 0.5, 0.1731], ["Si", 0.0, 0.8333, 0.1731], ["Si", 0.0, 0.3333, 0.1731], ["C", 1.0, 0.5, 0.1874], ["C", 0.1667, 0.8333, 0.1874], ["C", 0.0, 0.0, 0.1874], ["C", 0.1667, 0.3333, 0.1874], ["C", 0.3333, 0.6667, 0.1874], ["C", 0.3333, 0.1667, 0.1874], ["C", 0.5, 0.5, 0.1874], ["C", 0.6667, 0.8333, 0.1874], ["C", 0.5, 1.0, 0.1874], ["C", 0.6667, 0.3333, 0.1874], ["C", 0.8333, 0.6667, 0.1874], ["C", 0.8333, 0.1667, 0.1874], ["Si", 1.0, 0.5, 0.2308], ["Si", 0.1667, 0.8333, 0.2308], ["Si", 0.0, 0.0, 0.2308], ["Si", 0.1667, 0.3333, 0.2308], ["Si", 0.3333, 0.6667, 0.2308], ["Si", 0.3333, 0.1667, 0.2308], ["Si", 0.5, 0.5, 0.2308], ["Si", 0.6667, 0.8333, 0.2308], ["Si", 0.5, 1.0, 0.2308], ["Si", 0.6667, 0.3333, 0.2308], ["Si", 0.8333, 0.6667, 0.2308], ["Si", 0.8333, 0.1667, 0.2308], ["C", 0.1667, 0.6667, 0.2453], ["C", 0.3333, 0.0, 0.2453], ["C", 0.1667, 0.1667, 0.2453], ["C", 0.3333, 0.5, 0.2453], ["C", 0.5, 0.8333, 0.2453], ["C", 0.5, 0.3333, 0.2453], ["C", 0.6667, 0.6667, 0.2453], ["C", 0.8333, 0.0, 0.2453], ["C", 0.6667, 0.1667, 0.2453], ["C", 0.8333, 0.5, 0.2453], ["C", 0.0, 0.8333, 0.2453], ["C", 0.0, 0.3333, 0.2453], ["H", 0.1667, 0.6667, 0.2698], ["H", 0.3333, 0.0, 0.2698], ["H", 0.1667, 0.1667, 0.2698], ["H", 0.3333, 0.5, 0.2698], ["H", 0.5, 0.8333, 0.2698], ["H", 0.5, 0.3333, 0.2698], ["H", 0.6667, 0.6667, 0.2698], ["H", 0.8333, 0.0, 0.2698], ["H", 0.6667, 0.1667, 0.2698], ["H", 0.8333, 0.5, 0.2698], ["H", 0.0, 0.8333, 0.2698], ["H", 0.0, 0.3333, 0.2698], ["O", 0.9366, 0.2269, 0.7841], ["O", 0.3361, 0.6698, 0.963], ["O", 0.0516, 0.4415, 0.8403], ["Sc", 0.4835, 0.6474, 0.693], ["O", 0.6528, 0.1225, 0.7881], ["O", 0.8596, 0.6701, 0.6663], ["O", 0.1698, 0.329, 0.6653], ["O", 0.3314, 0.1633, 0.9612], ["O", 0.5218, 0.859, 0.7115], ["O", 0.2234, 0.7453, 0.7228], ["Sc", 0.0197, 0.0346, 0.8674], ["Sc", 0.9892, 0.842, 0.6966], ["O", 0.6818, 0.3393, 0.7273], ["O", 0.4273, 0.0395, 0.7242], ["Sc", 0.2126, 0.8668, 0.8701], ["O", 0.2694, 0.2631, 0.839], ["Nb", 0.0201, 0.5763, 0.8174], ["Sc", 0.1897, 0.1772, 0.6932], ["O", 0.3455, 0.178, 0.6652], ["O", 0.1267, 0.1255, 0.7757], ["O", 0.762, 0.1019, 0.736], ["O", 0.8857, 0.6737, 0.726], ["Sc", 0.328, 0.3322, 0.9336], ["O", 0.0298, 0.8525, 0.8943], ["Sc", 0.2935, 0.0997, 0.7534], ["Sc", 0.835, 0.6912, 0.8753], ["O", 0.2076, 0.6769, 0.8959], ["O", 0.2233, 0.7427, 0.8349], ["O", 0.5246, 0.3048, 0.8433], ["Sc", 0.1367, 0.966, 0.9325], ["O", 0.9903, 0.4973, 0.9626], ["O", 0.3718, 0.2756, 0.7241], ["Sc", 0.6396, 0.4436, 0.8076], ["O", 0.5158, 0.8436, 0.9079], ["O", 0.4945, 0.4863, 0.9618], ["Sc", 0.5534, 0.9847, 0.7513], ["O", 0.3372, 0.0096, 0.7912], ["O", 0.4419, 0.2932, 0.7865], ["Sc", 0.4225, 0.446, 0.7544], ["O", 0.3196, 0.4673, 0.9017], ["Nb", 0.1809, 0.5017, 0.8811], ["O", 0.799, 0.4926, 0.9011], ["Sc", 0.0921, 0.4081, 0.6993], ["O", 0.8441, 0.8565, 0.8515], ["Sc", 0.6593, 0.3089, 0.8773], ["O", 0.6803, 0.6831, 0.9074], ["Sc", 0.3339, 0.807, 0.9345], ["O", 0.6285, 0.9202, 0.829], ["O", 0.9654, 0.4372, 0.728], ["Sc", 0.8438, 0.4974, 0.6992], ["O", 0.8496, 0.0104, 0.9049], ["O", 0.9377, 0.6602, 0.8404], ["Nb", 0.6801, 0.8521, 0.9204], ["O", 0.8219, 0.6608, 0.9625], ["O", 0.2736, 0.4636, 0.7804], ["Sc", 0.1538, 0.3346, 0.8151], ["O", 0.1508, 0.0025, 0.7199], ["O", 0.1849, 0.8463, 0.6667], ["O", 0.5005, 0.0259, 0.6658], ["O", 0.8611, 0.9207, 0.7223], ["O", 0.8164, 0.9099, 0.7811], ["Sc", 0.8586, 0.3638, 0.9324], ["Nb", 0.3459, 0.8604, 0.6941], ["Sc", 0.4117, 0.8837, 0.8158], ["O", 0.2925, 0.5225, 0.7197], ["O", 0.5741, 0.6119, 0.729], ["O", 0.0024, 0.4953, 0.6674], ["O", 0.6703, 0.1979, 0.9106], ["O", 0.7506, 0.2302, 0.8473], ["O", 0.6331, 0.5783, 0.8458], ["O", 0.1674, 0.3206, 0.9621], ["Sc", 0.6718, 0.5193, 0.9355], ["O", 0.9629, 0.1477, 0.8376], ["Nb", 0.3477, 0.1364, 0.8248], ["O", 0.3059, 0.512, 0.847], ["Nb", 0.7787, 0.1176, 0.8212], ["O", 0.0159, 0.0074, 0.666], ["O", 0.4969, 0.5088, 0.6655], ["Sc", 0.495, 0.1475, 0.9341], ["O", 0.4878, 0.992, 0.9622], ["Sc", 0.2589, 0.6263, 0.7569], ["O", 0.3426, 0.6996, 0.666], ["O", 0.1643, 0.9967, 0.8432], ["Nb", 0.9549, 0.0864, 0.7565], ["Sc", 0.7529, 0.9999, 0.6954], ["O", 0.848, 0.1879, 0.9609], ["O", 0.0211, 0.3543, 0.9048], ["Sc", 0.4327, 0.4336, 0.8642], ["Sc", 0.9974, 0.1703, 0.9338], ["O", 0.837, 0.1641, 0.6665], ["O", 0.6633, 0.8264, 0.6658], ["O", 0.1748, 0.8357, 0.9618], ["O", 0.0045, 0.0078, 0.9617], ["O", 0.4337, 0.8023, 0.7755], ["O", 0.6727, 0.8439, 0.9629], ["O", 0.3195, 0.9781, 0.9111], ["O", 0.0503, 0.2134, 0.7217], ["O", 0.1517, 0.1512, 0.9093], ["Sc", 0.7611, 0.7295, 0.7489], ["Sc", 0.6988, 0.7734, 0.8194], ["O", 0.4147, 0.0275, 0.8484], ["O", 0.4959, 0.3366, 0.9067], ["O", 0.6672, 0.339, 0.9612], ["O", 0.1063, 0.6385, 0.7803], ["Sc", 0.5175, 0.2304, 0.6971], ["Sc", 0.8109, 0.3081, 0.7571], ["O", 0.6425, 0.607, 0.7858], ["O", 0.8275, 0.4428, 0.7966], ["O", 0.6773, 0.3521, 0.6662]]}, "structure_after_r2scan": {"lattice_angstrom": [[9.228, 5.328, 0.0], [-9.228, 5.328, 0.0], [0.0, 0.0, 43.629]], "sites_fractional": [["Si", 0.9999, 0.4982, 0.6289], ["Si", 0.1694, 0.8351, 0.628], ["Si", 0.0027, 0.0015, 0.628], ["Si", 0.1686, 0.3329, 0.6274], ["Si", 0.3345, 0.6717, 0.6275], ["Si", 0.337, 0.1687, 0.6273], ["Si", 0.5009, 0.5001, 0.6284], ["Si", 0.6672, 0.83, 0.628], ["Si", 0.5028, 0.0055, 0.6285], ["Si", 0.6695, 0.3367, 0.6281], ["Si", 0.8366, 0.6654, 0.6285], ["Si", 0.8357, 0.1671, 0.6291], ["C", 0.166, 0.6669, 0.6142], ["C", 0.3349, 0.0008, 0.6136], ["C", 0.1692, 0.1671, 0.6133], ["C", 0.3343, 0.5032, 0.6142], ["C", 0.5025, 0.8369, 0.6141], ["C", 0.5023, 0.3348, 0.6135], ["C", 0.6693, 0.6655, 0.6139], ["C", 0.8343, 0.9995, 0.6143], ["C", 0.6696, 0.1691, 0.6144], ["C", 0.8359, 0.5002, 0.6137], ["C", 0.0024, 0.8343, 0.6142], ["C", 0.0014, 0.3332, 0.614], ["Si", 0.1661, 0.6664, 0.5706], ["Si", 0.3335, 1.0, 0.5704], ["Si", 0.1669, 0.1665, 0.5703], ["Si", 0.3334, 0.5007, 0.5706], ["Si", 0.5005, 0.8342, 0.5706], ["Si", 0.5005, 0.3338, 0.5705], ["Si", 0.6673, 0.6662, 0.5707], ["Si", 0.8334, 0.9998, 0.5708], ["Si", 0.6671, 0.167, 0.5708], ["Si", 0.8336, 0.4998, 0.5705], ["Si", 0.0004, 0.8334, 0.5707], ["Si", 0.9998, 0.3332, 0.5707], ["C", 0.1667, 0.5, 0.5561], ["C", 0.3333, 0.8333, 0.5561], ["C", 0.1667, 1.0, 0.5561], ["C", 0.3333, 0.3333, 0.5561], ["C", 0.5, 0.6667, 0.5561], ["C", 0.5, 0.1667, 0.5561], ["C", 0.6667, 0.5, 0.5561], ["C", 0.8333, 0.8333, 0.5561], ["C", 0.6667, 1.0, 0.5561], ["C", 0.8333, 0.3333, 0.5561], ["C", 0.0, 0.6667, 0.5561], ["C", 0.0, 0.1667, 0.5561], ["Si", 0.1667, 0.5, 0.5127], ["Si", 0.3333, 0.8333, 0.5127], ["Si", 0.1667, 1.0, 0.5127], ["Si", 0.3333, 0.3333, 0.5127], ["Si", 0.5, 0.6667, 0.5127], ["Si", 0.5, 0.1667, 0.5127], ["Si", 0.6667, 0.5, 0.5127], ["Si", 0.8333, 0.8333, 0.5127], ["Si", 0.6667, 1.0, 0.5127], ["Si", 0.8333, 0.3333, 0.5127], ["Si", 0.0, 0.6667, 0.5127], ["Si", 0.0, 0.1667, 0.5127], ["C", 0.1667, 0.6667, 0.4982], ["C", 0.3333, 0.0, 0.4982], ["C", 0.1667, 0.1667, 0.4982], ["C", 0.3333, 0.5, 0.4982], ["C", 0.5, 0.8333, 0.4982], ["C", 0.5, 0.3333, 0.4982], ["C", 0.6667, 0.6667, 0.4982], ["C", 0.8333, 0.0, 0.4982], ["C", 0.6667, 0.1667, 0.4982], ["C", 0.8333, 0.5, 0.4982], ["C", 0.0, 0.8333, 0.4982], ["C", 0.0, 0.3333, 0.4982], ["Si", 0.1667, 0.6667, 0.455], ["Si", 0.3333, 0.0, 0.455], ["Si", 0.1667, 0.1667, 0.455], ["Si", 0.3333, 0.5, 0.455], ["Si", 0.5, 0.8333, 0.455], ["Si", 0.5, 0.3333, 0.455], ["Si", 0.6667, 0.6667, 0.455], ["Si", 0.8333, 0.0, 0.455], ["Si", 0.6667, 0.1667, 0.455], ["Si", 0.8333, 0.5, 0.455], ["Si", 0.0, 0.8333, 0.455], ["Si", 0.0, 0.3333, 0.455], ["C", 1.0, 0.5, 0.4407], ["C", 0.1667, 0.8333, 0.4407], ["C", 0.0, 0.0, 0.4407], ["C", 0.1667, 0.3333, 0.4407], ["C", 0.3333, 0.6667, 0.4407], ["C", 0.3333, 0.1667, 0.4407], ["C", 0.5, 0.5, 0.4407], ["C", 0.6667, 0.8333, 0.4407], ["C", 0.5, 1.0, 0.4407], ["C", 0.6667, 0.3333, 0.4407], ["C", 0.8333, 0.6667, 0.4407], ["C", 0.8333, 0.1667, 0.4407], ["Si", 1.0, 0.5, 0.3973], ["Si", 0.1667, 0.8333, 0.3973], ["Si", 0.0, 0.0, 0.3973], ["Si", 0.1667, 0.3333, 0.3973], ["Si", 0.3333, 0.6667, 0.3973], ["Si", 0.3333, 0.1667, 0.3973], ["Si", 0.5, 0.5, 0.3973], ["Si", 0.6667, 0.8333, 0.3973], ["Si", 0.5, 1.0, 0.3973], ["Si", 0.6667, 0.3333, 0.3973], ["Si", 0.8333, 0.6667, 0.3973], ["Si", 0.8333, 0.1667, 0.3973], ["C", 0.1667, 0.6667, 0.3828], ["C", 0.3333, 0.0, 0.3828], ["C", 0.1667, 0.1667, 0.3828], ["C", 0.3333, 0.5, 0.3828], ["C", 0.5, 0.8333, 0.3828], ["C", 0.5, 0.3333, 0.3828], ["C", 0.6667, 0.6667, 0.3828], ["C", 0.8333, 0.0, 0.3828], ["C", 0.6667, 0.1667, 0.3828], ["C", 0.8333, 0.5, 0.3828], ["C", 0.0, 0.8333, 0.3828], ["C", 0.0, 0.3333, 0.3828], ["H", 0.1667, 0.6667, 0.3583], ["H", 0.3333, 0.0, 0.3583], ["H", 0.1667, 0.1667, 0.3583], ["H", 0.3333, 0.5, 0.3583], ["H", 0.5, 0.8333, 0.3583], ["H", 0.5, 0.3333, 0.3583], ["H", 0.6667, 0.6667, 0.3583], ["H", 0.8333, 0.0, 0.3583], ["H", 0.6667, 0.1667, 0.3583], ["H", 0.8333, 0.5, 0.3583], ["H", 0.0, 0.8333, 0.3583], ["H", 0.0, 0.3333, 0.3583], ["Si", 0.9983, 0.5003, 0.0], ["Si", 0.1644, 0.8301, 0.9998], ["Si", 0.9977, 0.9983, 0.0], ["Si", 0.1637, 0.3304, 0.0001], ["Si", 0.3304, 0.664, 0.9999], ["Si", 0.33, 0.1632, 1.0], ["Si", 0.4957, 0.4973, 0.0002], ["Si", 0.6647, 0.833, 0.0009], ["Si", 0.4961, 0.997, 0.9997], ["Si", 0.6653, 0.3335, 0.0003], ["Si", 0.8304, 0.6649, 0.9998], ["Si", 0.8331, 0.1689, 0.9994], ["C", 0.1651, 0.6656, 0.0145], ["C", 0.3309, 0.9982, 0.0143], ["C", 0.1648, 0.1644, 0.0144], ["C", 0.3303, 0.4975, 0.0141], ["C", 0.4981, 0.8323, 0.0143], ["C", 0.4973, 0.331, 0.0141], ["C", 0.6632, 0.6653, 0.0141], ["C", 0.8321, 0.0008, 0.0138], ["C", 0.6645, 0.1654, 0.0134], ["C", 0.8309, 0.499, 0.0147], ["C", 0.9981, 0.8319, 0.0138], ["C", 0.9992, 0.333, 0.0144], ["Si", 0.1662, 0.6664, 0.0576], ["Si", 0.3328, 0.9996, 0.0576], ["Si", 0.1664, 0.1661, 0.0576], ["Si", 0.3326, 0.4995, 0.0575], ["Si", 0.4995, 0.8332, 0.0576], ["Si", 0.4995, 0.3327, 0.0576], ["Si", 0.6658, 0.6662, 0.0576], ["Si", 0.8333, 0.0005, 0.0575], ["Si", 0.6663, 0.1664, 0.0573], ["Si", 0.8328, 0.4998, 0.0576], ["Si", 0.9998, 0.8329, 0.0574], ["Si", 1.0, 0.3333, 0.0575], ["C", 0.1667, 0.5, 0.072], ["C", 0.3333, 0.8333, 0.072], ["C", 0.1667, 1.0, 0.072], ["C", 0.3333, 0.3333, 0.072], ["C", 0.5, 0.6667, 0.072], ["C", 0.5, 0.1667, 0.072], ["C", 0.6667, 0.5, 0.072], ["C", 0.8333, 0.8333, 0.072], ["C", 0.6667, 1.0, 0.072], ["C", 0.8333, 0.3333, 0.072], ["C", 0.0, 0.6667, 0.072], ["C", 0.0, 0.1667, 0.072], ["Si", 0.1667, 0.5, 0.1154], ["Si", 0.3333, 0.8333, 0.1154], ["Si", 0.1667, 1.0, 0.1154], ["Si", 0.3333, 0.3333, 0.1154], ["Si", 0.5, 0.6667, 0.1154], ["Si", 0.5, 0.1667, 0.1154], ["Si", 0.6667, 0.5, 0.1154], ["Si", 0.8333, 0.8333, 0.1154], ["Si", 0.6667, 1.0, 0.1154], ["Si", 0.8333, 0.3333, 0.1154], ["Si", 0.0, 0.6667, 0.1154], ["Si", 0.0, 0.1667, 0.1154], ["C", 0.1667, 0.6667, 0.1299], ["C", 0.3333, 0.0, 0.1299], ["C", 0.1667, 0.1667, 0.1299], ["C", 0.3333, 0.5, 0.1299], ["C", 0.5, 0.8333, 0.1299], ["C", 0.5, 0.3333, 0.1299], ["C", 0.6667, 0.6667, 0.1299], ["C", 0.8333, 0.0, 0.1299], ["C", 0.6667, 0.1667, 0.1299], ["C", 0.8333, 0.5, 0.1299], ["C", 0.0, 0.8333, 0.1299], ["C", 0.0, 0.3333, 0.1299], ["Si", 0.1667, 0.6667, 0.1731], ["Si", 0.3333, 0.0, 0.1731], ["Si", 0.1667, 0.1667, 0.1731], ["Si", 0.3333, 0.5, 0.1731], ["Si", 0.5, 0.8333, 0.1731], ["Si", 0.5, 0.3333, 0.1731], ["Si", 0.6667, 0.6667, 0.1731], ["Si", 0.8333, 0.0, 0.1731], ["Si", 0.6667, 0.1667, 0.1731], ["Si", 0.8333, 0.5, 0.1731], ["Si", 0.0, 0.8333, 0.1731], ["Si", 0.0, 0.3333, 0.1731], ["C", 1.0, 0.5, 0.1874], ["C", 0.1667, 0.8333, 0.1874], ["C", 0.0, 0.0, 0.1874], ["C", 0.1667, 0.3333, 0.1874], ["C", 0.3333, 0.6667, 0.1874], ["C", 0.3333, 0.1667, 0.1874], ["C", 0.5, 0.5, 0.1874], ["C", 0.6667, 0.8333, 0.1874], ["C", 0.5, 1.0, 0.1874], ["C", 0.6667, 0.3333, 0.1874], ["C", 0.8333, 0.6667, 0.1874], ["C", 0.8333, 0.1667, 0.1874], ["Si", 1.0, 0.5, 0.2308], ["Si", 0.1667, 0.8333, 0.2308], ["Si", 0.0, 0.0, 0.2308], ["Si", 0.1667, 0.3333, 0.2308], ["Si", 0.3333, 0.6667, 0.2308], ["Si", 0.3333, 0.1667, 0.2308], ["Si", 0.5, 0.5, 0.2308], ["Si", 0.6667, 0.8333, 0.2308], ["Si", 0.5, 1.0, 0.2308], ["Si", 0.6667, 0.3333, 0.2308], ["Si", 0.8333, 0.6667, 0.2308], ["Si", 0.8333, 0.1667, 0.2308], ["C", 0.1667, 0.6667, 0.2453], ["C", 0.3333, 0.0, 0.2453], ["C", 0.1667, 0.1667, 0.2453], ["C", 0.3333, 0.5, 0.2453], ["C", 0.5, 0.8333, 0.2453], ["C", 0.5, 0.3333, 0.2453], ["C", 0.6667, 0.6667, 0.2453], ["C", 0.8333, 0.0, 0.2453], ["C", 0.6667, 0.1667, 0.2453], ["C", 0.8333, 0.5, 0.2453], ["C", 0.0, 0.8333, 0.2453], ["C", 0.0, 0.3333, 0.2453], ["H", 0.1667, 0.6667, 0.2698], ["H", 0.3333, 0.0, 0.2698], ["H", 0.1667, 0.1667, 0.2698], ["H", 0.3333, 0.5, 0.2698], ["H", 0.5, 0.8333, 0.2698], ["H", 0.5, 0.3333, 0.2698], ["H", 0.6667, 0.6667, 0.2698], ["H", 0.8333, 0.0, 0.2698], ["H", 0.6667, 0.1667, 0.2698], ["H", 0.8333, 0.5, 0.2698], ["H", 0.0, 0.8333, 0.2698], ["H", 0.0, 0.3333, 0.2698], ["O", 0.9256, 0.2099, 0.783], ["O", 0.3316, 0.6678, 0.9629], ["O", 0.0158, 0.4326, 0.8498], ["Sc", 0.4731, 0.6331, 0.693], ["O", 0.6431, 0.1077, 0.7864], ["O", 0.853, 0.663, 0.6658], ["O", 0.1673, 0.3218, 0.6648], ["O", 0.3276, 0.1602, 0.9613], ["O", 0.5138, 0.8422, 0.7115], ["O", 0.2212, 0.7368, 0.7251], ["Sc", 0.0019, 0.0223, 0.8663], ["Sc", 0.9806, 0.8339, 0.6952], ["O", 0.6724, 0.3341, 0.7264], ["O", 0.4234, 0.0248, 0.7247], ["Sc", 0.2086, 0.8724, 0.8711], ["O", 0.2714, 0.2677, 0.8332], ["Nb", 0.9943, 0.5436, 0.8207], ["Sc", 0.1882, 0.172, 0.6928], ["O", 0.3431, 0.1722, 0.665], ["O", 0.1112, 0.0964, 0.7733], ["O", 0.7513, 0.09, 0.7343], ["O", 0.8832, 0.6674, 0.7255], ["Sc", 0.324, 0.3277, 0.9342], ["O", 0.0195, 0.8404, 0.8935], ["Sc", 0.2832, 0.0777, 0.7517], ["Sc", 0.8222, 0.6767, 0.8756], ["O", 0.2058, 0.6782, 0.895], ["O", 0.1569, 0.7331, 0.8311], ["O", 0.516, 0.2938, 0.8462], ["Sc", 0.1274, 0.9596, 0.9326], ["O", 0.9897, 0.4968, 0.9632], ["O", 0.3674, 0.2588, 0.7246], ["Sc", 0.6502, 0.4421, 0.8116], ["O", 0.5094, 0.8396, 0.9081], ["O", 0.4889, 0.4831, 0.9622], ["Sc", 0.546, 0.9625, 0.7507], ["O", 0.3201, 0.9931, 0.7915], ["O", 0.454, 0.278, 0.7879], ["Sc", 0.4485, 0.4266, 0.7562], ["O", 0.3147, 0.4622, 0.9017], ["Nb", 0.1689, 0.4937, 0.8841], ["O", 0.7995, 0.4932, 0.9048], ["Sc", 0.0737, 0.39, 0.6971], ["O", 0.8449, 0.8358, 0.8473], ["Sc", 0.678, 0.321, 0.8761], ["O", 0.6746, 0.6774, 0.9071], ["Sc", 0.3289, 0.8066, 0.9352], ["O", 0.6125, 0.9044, 0.8286], ["O", 0.9559, 0.4275, 0.7269], ["Sc", 0.8358, 0.4907, 0.6981], ["O", 0.8429, 0.9998, 0.9043], ["O", 0.8287, 0.5391, 0.844], ["Nb", 0.672, 0.8447, 0.9204], ["O", 0.8185, 0.6586, 0.9628], ["O", 0.2956, 0.4421, 0.7779], ["Sc", 0.1487, 0.3422, 0.8114], ["O", 0.1491, 0.9896, 0.7175], ["O", 0.1807, 0.8374, 0.6667], ["O", 0.4966, 0.0163, 0.6667], ["O", 0.8548, 0.9098, 0.7215], ["O", 0.7952, 0.8984, 0.7799], ["Sc", 0.8515, 0.3596, 0.9346], ["Nb", 0.3353, 0.8449, 0.6943], ["Sc", 0.3792, 0.8621, 0.8142], ["O", 0.2742, 0.5105, 0.7165], ["O", 0.5676, 0.6022, 0.7293], ["O", 0.9958, 0.4899, 0.6668], ["O", 0.6694, 0.199, 0.9094], ["O", 0.7351, 0.2168, 0.844], ["O", 0.5988, 0.5749, 0.8453], ["O", 0.1622, 0.3154, 0.9623], ["Sc", 0.6668, 0.5156, 0.9366], ["O", 0.9509, 0.1383, 0.8371], ["Nb", 0.3484, 0.1357, 0.8242], ["O", 0.2727, 0.4971, 0.847], ["Nb", 0.7631, 0.0991, 0.8195], ["O", 0.0117, 0.0038, 0.6658], ["O", 0.4936, 0.5009, 0.6653], ["Sc", 0.4926, 0.1498, 0.9328], ["O", 0.4843, 0.9926, 0.9618], ["Sc", 0.2515, 0.5921, 0.756], ["O", 0.3376, 0.6931, 0.6658], ["O", 0.1663, 0.0076, 0.8455], ["Nb", 0.9447, 0.0742, 0.7554], ["Sc", 0.7483, 0.9915, 0.694], ["O", 0.8424, 0.1819, 0.9614], ["O", 0.0146, 0.3476, 0.9082], ["Sc", 0.4146, 0.4231, 0.8631], ["Sc", 0.9914, 0.1638, 0.9344], ["O", 0.8381, 0.1628, 0.6666], ["O", 0.6588, 0.8185, 0.6655], ["O", 0.1704, 0.8333, 0.962], ["O", 0.9999, 0.0032, 0.962], ["O", 0.4125, 0.78, 0.7761], ["O", 0.6697, 0.8401, 0.9628], ["O", 0.3119, 0.9769, 0.9112], ["O", 0.0409, 0.2004, 0.7209], ["O", 0.1445, 0.1444, 0.9095], ["Sc", 0.7566, 0.7209, 0.7483], ["Sc", 0.682, 0.7593, 0.8181], ["O", 0.4006, 0.0059, 0.847], ["O", 0.4927, 0.3336, 0.9082], ["O", 0.6631, 0.3345, 0.9617], ["O", 0.102, 0.5095, 0.7909], ["Sc", 0.513, 0.2138, 0.696], ["Sc", 0.7999, 0.2972, 0.7553], ["O", 0.6491, 0.593, 0.7856], ["O", 0.8264, 0.441, 0.7917], ["O", 0.6722, 0.3437, 0.6659]]}, "definitions": "The barrier for holes is the channel's valence edge less the insulator's, and that for electrons is the insulator's conduction edge less the channel's. By our own rule, the glass's valence edge passes over one filled level for every 20 anions, which in oxides usually puts it 0.2 to 0.7 eV under the highest, and with nitrogen can put it further. Its conduction edge passes over up to as many empty levels that are spread over fewer than ten atoms.", "run_times": ["r²SCAN and HSE06 on the channel's crystal (8 atoms): 8 s on 16 vCPUs (Intel Xeon).", "melt, quench and vibrations of the glass with PET-MAD, 6 runs (108 atoms): 2,754 to 2,903 s each on 4 vCPUs (AMD EPYC).", "r²SCAN relaxation of the glass in the DFT code, 6 runs (108 atoms): 147 to 1,071 s each on 16 vCPUs (AMD EPYC, Intel Xeon).", "levels of the glass in the DFT code, once with HSE06 and twice with dielectric-dependent PBE0, 6 runs (108 atoms): 247 to 573 s each on 16 vCPUs (AMD EPYC, Intel Xeon).", "melt and quench of the insulator on the channel with PET-MAD, 10 runs (277 atoms): 581 to 1,814 s each on 16 vCPUs (AMD EPYC, Intel Xeon).", "r²SCAN relaxation of the stack in the DFT code, 10 runs (373 atoms): 187 to 442 s each on 16 vCPUs (Intel Xeon)."]}